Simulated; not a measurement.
{"formula": "AuIn2Ga2", "space_group": "P4/mbm", "property": "Bader charges", "method": {"name": "r²SCAN, with Bader's analysis of the density", "program": "our DFT code", "known_error": "In our tests on over 100 crystals, our DFT code's and VASP's mean charges of an element differed by 0.01 e in the median, and by about 0.3 e at most, in perchlorates, where our DFT code's match a calculation with all the electrons."}, "notes": ["A Bader charge is not an oxidation state: in a salt it's usually smaller, and in an alloy it also counts how the atoms share the space.", "Our own script averages the atoms' charges, and gives any maximum of the density on a bond between two like atoms of a non-metal or metalloid to those atoms.", "Electrons between the atoms, as in an electride, count as an atom's unless the density has a maximum there.", "The values leave out spin–orbit coupling."], "values": {"mean_charges_e": {"Au": -0.85, "In": 0.3, "Ga": 0.13}, "mean_basin_volumes_Å3": {"Au": 25.4, "In": 23.4, "Ga": 17.2}}, "structure": {"cell": {"a": 6.705, "c": 4.74}, "sites": [["Au", "2a", 0, 0, 0], ["In", "4h", 0.1762, 0.6762, 0.5], ["Ga", "4g", 0.3637, 0.8637, 0]], "relaxed_in": "r²SCAN", "starting_structure": "a calculated one from the Alexandria database"}, "ground_state": {"method": "r²SCAN", "program": "our DFT code", "energy_above_hull_meV_per_atom": 153, "magnetic_order": "none"}, "run_times": {"this_property": ["Our DFT code, r²SCAN single point with Bader charges (10 atoms, 432 k-points): 24 s on 4 vCPUs (AMD EPYC)."]}}